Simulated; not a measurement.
{"formula": "Nb3V4W2", "space_group": "P-3m1", "property": "magnetic ground state among collinear orders", "method": {"name": "r²SCAN", "program": "dft", "known_error": "On metals of V to Ni other than oxides and halides in our tests, it told rightly whether a magnet has a net moment or is an antiferromagnet in 82 of 96, made strong magnets' net moments 14% too large on average, and gave moments to 13 of 22 that have no magnetic order. Its competing phases and elements may have used any of our builds. Put on one zero, their energies agreed within 0.13 meV per atom in nine of ten, but about one magnetic run in fifty ended in another state."}, "notes": ["The moments are spins alone, and a site's is that within a sphere whose radius is about 0.4 of its atom's shortest bond.", "A label such as V1 counts that element's sites, in the structure's order.", "The values with spin–orbit coupling rest on a further run, with no atom moved and the spins started along c. All the others leave it out.", "Plain r²SCAN's moments in the antiferromagnetic metals that we tested were about right where the measured ones are large, but 1 to 2 μB too high where those are about 2 μB or less. Plain r²SCAN also gives moments, small or large, to many metals that have no magnetic order."], "caution": "Some of these results are doubtful; see the notes after them.", "structure": {"cell": {"a": 4.433, "c": 8.122}, "sites": [["Nb", "1a", 0, 0, 0], ["Nb", "2d", "1/3", "2/3", 0.4389], ["V", "2c", 0, 0, 0.3273], ["V", "2d", "1/3", "2/3", 0.1095], ["W", "2d", "1/3", "2/3", 0.7854]], "relaxed_in": "r²SCAN", "starting_structure": "a calculated one from the Alexandria database"}, "values": {"magnetic_order": "antiferromagnetic", "kind_of_order_is_decided_in_this_method": false, "net_moment_μB_per_formula_unit": 0.0, "site_moments_μB": {"V1": [0.32, -0.32], "V2": [0.18, -0.18], "W": [0.05, -0.05]}, "with_spin_orbit": {"sizes_of_spin_moments_μB": {"V": {"from": 0.23, "to": 0.43}}}, "without_it_on_the_same_k_points": {"sizes_of_spin_moments_μB": {"V": {"from": 0.24, "to": 0.45}}}, "list_of_orders": [{"order": "parallel spins (0.4 μB on only half of the V)", "energy_meV_per_magnetic_atom": 0}, {"order": "the ground state's order (spins opposed in all of the V1–V1 pairs at 2.82 Å and all at 5.36 Å)", "energy_meV_per_magnetic_atom": 0.6}, {"order": "spins opposed in none of the V1–V1 pairs at 2.82 Å and all at 5.36 Å (0.2 μB on only half of the V)", "energy_meV_per_magnetic_atom": 0.8}, {"order": "no moments", "energy_meV_per_magnetic_atom": 1.0}]}, "ground_state": {"method": "r²SCAN", "program": "dft", "energy_above_hull_meV_per_atom": 96}, "notes_on_the_results": {"notes": ["By their coarse meshes of k-points, the list's energies can be several meV off.", "The magnetic order is undecided, since the lowest states are too close to rank with confidence. The values are for one of them. Spins are opposed in all of the V1–V1 pairs at 2.81 Å and in 2/3 of the V1–V2 pairs at 3.11 Å. DFT often gives a metal weak moments that the real one lacks, so this one's may not be real.", "This is the lowest state found from nine collinear starts. The list's distances and energies, per V, are from rougher runs with fewer k-points, on the structure relaxed from parallel spins. With the two compared states relaxed and with the full k-points, this state lies 0.3 meV per V below the state without moments."]}}